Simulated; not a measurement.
{"material": "amorphous Hf₀.₇Ga₀.₃O₁.₈₅ on 4H-SiC", "family": "amorphous insulators on GaN and silicon carbide", "design": {"channel": "4H-SiC", "host": "Hf", "guest": "Ga", "share": 0.3, "nitrogen": 0}, "what": "band alignment of amorphous Hf₀.₇Ga₀.₃O₁.₈₅ on 4H-SiC(0001)", "method": "The line-up is the mean of 10 stacks in r²SCAN, and the insulator's edges are the median of 6 vibrating cells in dielectric-dependent PBE0. All were quenched with the learned potential PET-MAD. The channel's edges are HSE06's, with spin–orbit coupling. The code is our DFT code, but for the channel's lattice and spin–orbit shift and the permittivity, which are VASP's. The interfaces are abrupt, with no interlayer. A stack has a gap if r²SCAN gives it over 0.3 eV at its one k-point. The others are averaged in, and the barriers are unsound if they are the majority. The optical permittivity is from r²SCAN in VASP.", "check_against_measurements": {"summary": "Barriers for holes were compared with 18 photoemission values from three groups, mostly of simple oxides on GaN. A change of insulator within one group's values was 0.63 eV off, against 1.03 eV for predicting no change, but among the metal oxides alone it was hardly better than predicting no change. Barriers for electrons failed the same check (1.6 eV off, no better than no change), and oxynitrides, the interface's own dipole and the other properties are unchecked.", "properties": {"barrier for holes": {"bar": "missed, with an error in a change of 0.63 eV, where 0.5 was allowed and predicting no change gives 1.03", "least_change_taken_as_resolved": "0.65 eV"}}, "failed": {"barrier for electrons": "an error in a change of 1.63 eV, against a bar of 0.50 and 1.60 for predicting no change"}}, "known_limit": "Against 12 measured cases on GaN and SiC, ten of this method's conduction edges were within about 0.8 eV, as often high as low. MgO's was about 3 eV too low, and that of an oxide of Al and Ti 1.5 eV too high. So a change in the barrier for electrons between insulators was no better than predicting none.", "caveats": ["By our own rule, a cell is partly crystallised if its cations' strongest Bragg peak is over half a perfect crystal's. Glassy ones have 0.15 to 0.4 of it, and some lie between.", "The hybrid's gaps of these glasses can miss those of real films by about 2 eV either way. Silica's is 9.9 eV against a measured 8.9 (Afanas'ev and Stesmans, 2000), and MgO's barriers on GaN are 2.3 eV for holes and 0.1 for electrons, against a measured 1.2 and 2.8 (Supardan and colleagues, 2019)."], "against_photoemission": "This very pair wasn't compared. In the check's HfO₂ on 4H-SiC, the insulator's conduction edge over the channel's valence edge is 0.23 eV above one group's measured value, and the barrier for holes is 0.57 eV above one group's measured value. This design may miss by another amount.", "percent_of_stacks_with_a_gap": 100.0, "channel_gap_ev": 3.137, "values": {"electron_barrier_ev": 0.726, "hole_barrier_ev": 2.105, "insulator_gap_ev": 5.968, "density_g_cm3": 7.637, "optical_permittivity": 3.803}, "standard_errors_of_sampling": {"electron_barrier_ev": 0.086, "hole_barrier_ev": 0.088, "insulator_gap_ev": 0.044, "density_g_cm3": 0.158, "optical_permittivity": 0.073}, "partly_crystallised_but_counted_with_the_rest": {"stacks": "0 of 10", "cells_of_the_glass": "0 of 6"}, "definitions": "The barrier for holes is the channel's valence edge less the insulator's, and that for electrons is the insulator's conduction edge less the channel's. By our own rule, the glass's valence edge passes over one filled level for every 20 anions, which in oxides usually puts it 0.2 to 0.7 eV under the highest, and with nitrogen can put it further. Its conduction edge passes over up to as many empty levels that are spread over fewer than ten atoms.", "run_times": ["r²SCAN and HSE06 on the channel's crystal in our DFT code (8 atoms): 8 s on 16 vCPUs (Intel Xeon).", "melt, quench and vibrations of the glass with PET-MAD, 6 runs (114 atoms): 1,248 to 3,515 s each on 4 vCPUs (AMD EPYC, Intel Xeon).", "r²SCAN relaxation of the glass in our DFT code, 6 runs (114 atoms): 141 to 385 s each on 16 vCPUs (AMD EPYC).", "levels of the glass in our DFT code, once with HSE06 and twice with dielectric-dependent PBE0, 6 runs (114 atoms): 635 to 1,113 s each on 16 vCPUs (AMD EPYC, Intel Xeon).", "melt and quench of the insulator on the channel with PET-MAD, 10 runs (277 atoms): 1,128 to 1,745 s each on 16 vCPUs (AMD EPYC).", "r²SCAN relaxation of the stack in our DFT code, 10 runs (373 atoms): 254 to 435 s each on 16 vCPUs (Intel Xeon)."]}